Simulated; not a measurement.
{"material": "amorphous SiO₂/largely crystalline HfO₂ with an oxide layer of 75% B and 25% Sn", "family": "dipole layers between amorphous silica and largely crystalline hafnia", "design": {"dopant": "Sn", "codopant": "B", "share": 75}, "added_cations_1e14_per_cm2": {"B": 5.44, "Sn": 1.81}, "method": "Learned potentials made this structure. NEP89 quenched the two films, and PET-MAD relaxed them, and then, with every mass set to 25 u, melted the middle of the stack at 5000 K, held it at 3200 K for 4.5 ps, cooled it to 1400 K in 9 ps and then to 100 K, and relaxed it. r²SCAN at 500 eV (PAW, Γ point, dipole correction) then relaxed it for up to 12 steps, towards 0.12 eV/Å. Atoms tagged 0 stayed where the potentials put them, and those tagged 2 moved as one body. The undoped stacks' and crystalline oxides' values were calculated beforehand in the DFT code, with the same PAW files. A threshold shift is the vacuum step of a blank, which is the same stack with a layer of HfO₂, less this stack's.", "check_against_measurements": "This method missed its check: for six elements, differences between mean shifts were 0.32 V off, where 0.25 was allowed and predicting no change gives 0.44. That supports a large change's direction, and not its size. The other quantities are unchecked. No measured shift was compared for B. No measured shift was compared for Sn.", "limits": "There is no silicon channel, gate metal or fixed charge, and the layer was put at the interface by hand. The potentials have no explicit long-range electrostatics. PET-MAD's energies favour large dipoles more than r²SCAN's do, so it probably exaggerates differences between layers. The slab's free faces can set its gap. The melt's height is fixed by an assumed volume for each oxide, which the added thickness mostly repeats.", "note": "This is one small glass. Its step scatters from glass to glass by 0.6 to 1.2 V, depending on the layer, so only the mean of many is a prediction. A state's shares are as the DFT code divides it among the atoms, and another division would give other shares.", "zero_of_the_shifts": "The blank only adds HfO₂ to HfO₂, which should shift nothing, yet its vacuum step lies 0.26 ± 0.05 V from that of the stack with no layer, for an unknown cause. So the zero of these shifts is unsure by about that much, and those from the blank were mostly more negative than the measured ones. This layer's mean shift is negative from the blank and positive from the stack with no layer, so the calculation doesn't show which way it moves a threshold.", "threshold_shift_of_all_cells_V": {"mean": -0.013, "standard_error": 0.08, "cells": 111, "mean_from_the_stack_with_no_layer": 0.24}, "r2SCAN": {"vacuum_step_hafnia_less_silica_eV": -1.608, "slab_gap_eV": 3.891, "highest_filled_state_shares": {"Si": 0.0, "O": 0.94, "Hf": 0.06, "B": 0.0, "Sn": 0.0}, "lowest_empty_state_shares": {"Si": 0.0, "O": 0.53, "Hf": 0.17, "B": 0.02, "Sn": 0.28}, "threshold_shift_V": 0.064, "largest_force_left_eV_per_angstrom": 0.106, "dopants": {"B": {"effective_coordination_number": 2.97, "oxygen_bond_angstrom": 1.374, "share_of_its_oxygens_on_Si": 0.25, "share_of_its_oxygens_on_Hf": 0.44}, "Sn": {"effective_coordination_number": 4.8, "oxygen_bond_angstrom": 2.026, "share_of_its_oxygens_on_Si": 0.1, "share_of_its_oxygens_on_Hf": 0.6}}, "Si_O_Si_bridges": 44, "oxygens_on_one_Si": 8, "O_O_bonds": 0}, "structure_from_the_learned_potentials": {"cell_angstrom": [10.5, 10.5, 29.0], "elements": "Si O Si Si Si O O O O Si O O Si O O O O O Si O O Si O O Si Si O Si O Si O O O O Si O O Si O Si O O O Si Si O Si Si Si O Si O O O Si O O O O O O O O Si O O O O O Si O O Hf O Hf O O O O O O Hf O O O Hf Hf O Hf O O Hf Hf Hf O O Hf O Hf O O Hf Hf Hf O Hf O O O Hf O O Hf Hf Hf O O O O O O Hf O O Hf O O O O O O O O O O Hf O O Hf Hf O O O O B B O O O O Sn O Sn O O O O B O O B O O B B", "tags": "000010011100010000011100110110011101101110000110110000111001101111001000221212122212212122222111211121122122221122122121122111222221111112111111111111111111111111111", "positions_angstrom": [[8.664, 9.329, 6.327], [10.185, 8.838, 6.266], [7.684, 6.596, 6.18], [7.259, 2.282, 8.606], [7.876, 8.798, 11.758], [2.057, 10.131, 6.248], [5.978, 1.662, 7.813], [2.288, 6.018, 11.36], [4.387, 7.455, 11.968], [2.759, 2.358, 9.193], [9.453, 3.037, 5.334], [3.985, 9.291, 7.724], [4.941, 5.082, 6.354], [10.145, 10.21, 9.702], [10.035, 4.465, 7.583], [1.264, 8.725, 8.312], [8.048, 9.364, 7.847], [1.68, 3.224, 8.38], [7.469, 8.053, 8.647], [3.848, 9.958, 12.621], [3.526, 7.342, 9.5], [5.817, 3.482, 16.101], [6.226, 5.941, 5.837], [8.746, 0.332, 5.717], [5.189, 4.342, 9.286], [3.757, 6.469, 10.851], [8.416, 2.32, 7.491], [9.182, 0.701, 10.579], [4.146, 3.126, 9.385], [5.539, 1.998, 6.267], [4.389, 0.881, 5.996], [9.487, 9.225, 14.579], [1.722, 8.524, 13.128], [7.945, 1.397, 9.791], [3.386, 0.126, 7.038], [2.181, 2.063, 10.672], [0.406, 4.985, 9.956], [2.026, 5.938, 6.201], [10.082, 6.945, 14.591], [4.894, 8.999, 11.841], [6.692, 3.687, 9.242], [6.88, 1.986, 5.344], [7.811, 8.13, 5.579], [4.512, 8.522, 9.025], [0.859, 4.606, 8.497], [6.105, 5.027, 16.435], [1.112, 1.973, 11.87], [1.22, 8.806, 6.691], [0.674, 6.153, 11.035], [4.842, 5.303, 10.549], [9.922, 4.499, 5.954], [8.8, 5.603, 5.558], [1.813, 5.718, 7.802], [5.887, 7.891, 8.506], [2.245, 9.822, 12.338], [1.153, 3.312, 12.839], [6.398, 9.048, 12.375], [4.932, 5.23, 7.957], [3.539, 5.602, 5.735], [1.97, 9.585, 10.747], [10.108, 1.847, 11.28], [0.9, 5.006, 5.437], [4.866, 9.474, 10.284], [0.771, 9.03, 9.801], [8.571, 10.253, 11.725], [0.282, 7.623, 10.453], [4.967, 3.49, 6.043], [1.839, 7.519, 5.948], [1.496, 0.688, 12.776], [8.409, 1.913, 5.92], [7.998, 6.759, 7.795], [3.024, 1.074, 8.281], [6.171, 5.239, 22.141], [7.283, 3.489, 21.85], [4.459, 0.034, 19.435], [10.004, 10.486, 21.653], [0.453, 5.218, 20.02], [7.613, 1.74, 23.664], [6.124, 5.65, 20.037], [4.804, 1.736, 23.616], [10.003, 3.482, 21.648], [3.507, 10.486, 23.239], [3.669, 6.81, 15.137], [2.035, 10.485, 21.847], [7.284, 10.491, 21.851], [1.911, 8.641, 18.314], [0.919, 1.736, 22.129], [1.639, 5.189, 14.106], [0.921, 8.736, 22.132], [2.363, 8.737, 23.662], [2.362, 1.739, 23.655], [8.759, 3.486, 23.237], [0.921, 5.235, 22.13], [9.858, 3.391, 19.366], [4.136, 4.968, 18.48], [8.588, 8.58, 19.648], [6.172, 8.74, 22.139], [5.874, 8.718, 20.012], [9.847, 6.883, 19.587], [6.994, 2.966, 15.097], [4.755, 10.489, 21.656], [4.544, 7.163, 19.558], [1.864, 7.279, 14.6], [8.758, 10.488, 23.239], [7.615, 5.237, 23.666], [1.711, 1.45, 17.973], [10.057, 1.737, 23.609], [4.805, 5.238, 23.615], [2.033, 6.986, 21.848], [6.169, 1.739, 22.14], [5.846, 10.439, 18.022], [3.374, 1.951, 19.177], [3.507, 6.985, 23.24], [3.505, 3.486, 23.239], [9.67, 10.41, 19.572], [10.002, 6.985, 21.649], [4.805, 8.736, 23.612], [0.382, 10.222, 17.826], [2.362, 5.236, 23.661], [5.627, 7.407, 17.816], [5.838, 1.588, 20.012], [8.761, 6.986, 23.24], [7.615, 8.742, 23.666], [0.637, 1.619, 19.761], [4.758, 3.368, 19.412], [0.186, 7.409, 17.886], [4.754, 6.987, 21.656], [10.057, 5.234, 23.605], [4.754, 3.486, 21.657], [2.034, 3.488, 21.844], [10.057, 8.732, 23.608], [8.182, 8.016, 16.828], [0.669, 8.727, 20.021], [3.362, 8.787, 19.847], [2.98, 10.352, 17.911], [7.1, 8.847, 18.242], [8.458, 5.348, 19.324], [7.283, 6.99, 21.856], [7.308, 1.707, 18.393], [4.504, 6.134, 16.775], [8.794, 2.857, 17.794], [1.267, 2.12, 16.12], [10.265, 5.755, 12.252], [3.457, 3.938, 13.086], [4.578, 3.844, 13.868], [0.583, 3.255, 16.493], [5.564, 2.568, 17.399], [1.478, 8.511, 16.088], [0.819, 3.48, 17.884], [8.358, 0.004, 17.973], [9.955, 8.761, 16.47], [8.675, 7.844, 12.802], [9.983, 4.91, 13.993], [6.805, 3.689, 19.168], [7.833, 8.152, 10.243], [5.823, 4.028, 13.32], [10.303, 4.076, 15.749], [9.383, 8.03, 13.95], [3.094, 7.086, 18.018], [8.613, 1.638, 19.993], [7.048, 3.773, 13.963], [8.174, 4.319, 13.478], [4.412, 3.556, 15.207], [7.161, 4.951, 19.433], [2.143, 4.152, 13.364]]}, "structure_after_r2SCAN": {"cell_angstrom": [10.5, 10.5, 29.0], "elements": "Si O Si Si Si O O O O Si O O Si O O O O O Si O O Si O O Si Si O Si O Si O O O O Si O O Si O Si O O O Si Si O Si Si Si O Si O O O Si O O O O O O O O Si O O O O O Si O O Hf O Hf O O O O O O Hf O O O Hf Hf O Hf O O Hf Hf Hf O O Hf O Hf O O Hf Hf Hf O Hf O O O Hf O O Hf Hf Hf O O O O O O Hf O O Hf O O O O O O O O O O Hf O O Hf Hf O O O O B B O O O O Sn O Sn O O O O B O O B O O B B", "tags": "000010011100010000011100110110011101101110000110110000111001101111001000221212122212212122222111211121122122221122122121122111222221111112111111111111111111111111111", "positions_angstrom": [[8.664, 9.329, 6.327], [10.185, 8.838, 6.266], [7.684, 6.596, 6.18], [7.259, 2.282, 8.606], [7.849, 8.812, 11.747], [2.057, 10.131, 6.248], [5.978, 1.662, 7.813], [2.268, 6.026, 11.366], [4.368, 7.465, 11.97], [2.76, 2.359, 9.194], [9.453, 3.037, 5.334], [3.985, 9.291, 7.724], [4.941, 5.082, 6.354], [10.14, 10.201, 9.7], [10.035, 4.465, 7.583], [1.264, 8.725, 8.312], [8.048, 9.364, 7.847], [1.68, 3.224, 8.38], [7.469, 8.053, 8.647], [3.822, 9.96, 12.624], [3.519, 7.348, 9.503], [5.647, 3.604, 16.222], [6.226, 5.941, 5.837], [8.746, 0.332, 5.717], [5.185, 4.345, 9.289], [3.74, 6.472, 10.854], [8.416, 2.32, 7.491], [9.18, 0.697, 10.572], [4.146, 3.126, 9.383], [5.539, 1.998, 6.267], [4.389, 0.881, 5.996], [9.305, 9.197, 14.619], [1.665, 8.576, 13.201], [7.939, 1.387, 9.786], [3.386, 0.126, 7.038], [2.183, 2.079, 10.68], [0.401, 4.977, 9.959], [2.026, 5.938, 6.201], [9.926, 6.919, 14.614], [4.87, 9.009, 11.839], [6.69, 3.687, 9.24], [6.88, 1.986, 5.344], [7.811, 8.13, 5.579], [4.512, 8.522, 9.025], [0.859, 4.606, 8.497], [5.914, 5.129, 16.64], [1.099, 1.991, 11.866], [1.22, 8.806, 6.691], [0.653, 6.146, 11.04], [4.827, 5.307, 10.55], [9.922, 4.499, 5.954], [8.8, 5.603, 5.558], [1.813, 5.718, 7.802], [5.887, 7.891, 8.506], [2.217, 9.835, 12.362], [1.102, 3.327, 12.848], [6.376, 9.074, 12.368], [4.932, 5.23, 7.957], [3.539, 5.602, 5.735], [1.946, 9.564, 10.778], [10.105, 1.85, 11.259], [0.9, 5.006, 5.437], [4.848, 9.481, 10.282], [0.762, 9.018, 9.804], [8.57, 10.253, 11.725], [0.26, 7.613, 10.451], [4.967, 3.49, 6.043], [1.839, 7.519, 5.948], [1.485, 0.714, 12.784], [8.409, 1.913, 5.92], [7.998, 6.759, 7.795], [3.024, 1.074, 8.281], [5.786, 5.297, 22.252], [6.898, 3.547, 21.961], [4.121, 0.07, 19.542], [9.619, 10.544, 21.764], [0.11, 5.282, 20.126], [7.228, 1.798, 23.775], [5.777, 5.72, 20.151], [4.42, 1.794, 23.727], [9.618, 3.54, 21.76], [3.122, 10.544, 23.35], [3.458, 6.892, 15.24], [1.65, 10.543, 21.958], [6.9, 10.549, 21.962], [1.592, 8.664, 18.415], [0.534, 1.794, 22.241], [1.543, 5.21, 14.135], [0.536, 8.794, 22.243], [1.978, 8.795, 23.773], [1.977, 1.797, 23.767], [8.374, 3.544, 23.348], [0.536, 5.293, 22.242], [9.523, 3.455, 19.466], [3.833, 5.024, 18.576], [8.237, 8.625, 19.721], [5.787, 8.798, 22.25], [5.524, 8.79, 20.11], [9.5, 6.938, 19.691], [6.854, 3.09, 15.254], [4.37, 10.547, 21.767], [4.215, 7.218, 19.662], [1.674, 7.328, 14.669], [8.373, 10.546, 23.35], [7.23, 5.295, 23.778], [1.392, 1.482, 18.075], [9.672, 1.795, 23.72], [4.42, 5.296, 23.726], [1.648, 7.044, 21.96], [5.784, 1.797, 22.251], [5.497, 10.499, 18.126], [3.04, 2.002, 19.251], [3.122, 7.043, 23.352], [3.12, 3.544, 23.35], [9.334, 10.471, 19.673], [9.617, 7.043, 21.76], [4.42, 8.794, 23.723], [0.04, 10.26, 17.895], [1.977, 5.294, 23.772], [5.329, 7.468, 17.927], [5.471, 1.643, 20.119], [8.376, 7.044, 23.351], [7.23, 8.8, 23.777], [0.298, 1.65, 19.863], [4.407, 3.422, 19.53], [-0.154, 7.444, 17.977], [4.369, 7.044, 21.767], [9.672, 5.292, 23.717], [4.369, 3.544, 21.768], [1.649, 3.546, 21.955], [9.672, 8.789, 23.719], [7.867, 8.172, 16.856], [0.31, 8.776, 20.12], [3.007, 8.815, 19.961], [2.642, 10.375, 18.036], [6.772, 8.926, 18.317], [8.104, 5.412, 19.442], [6.898, 7.048, 21.967], [6.972, 1.79, 18.521], [4.247, 6.177, 16.882], [8.44, 2.966, 17.904], [1.096, 2.208, 16.223], [10.235, 5.75, 12.259], [3.389, 3.996, 13.111], [4.493, 3.929, 13.916], [0.381, 3.328, 16.587], [5.288, 2.652, 17.472], [1.214, 8.521, 16.177], [0.49, 3.502, 17.998], [8.016, 0.096, 18.111], [9.691, 8.772, 16.528], [8.619, 7.829, 12.781], [9.904, 4.906, 14.001], [6.455, 3.739, 19.329], [7.821, 8.161, 10.24], [5.749, 4.036, 13.379], [10.174, 4.182, 15.816], [9.248, 8.01, 13.971], [2.801, 7.136, 18.091], [8.283, 1.72, 20.107], [6.95, 3.797, 14.062], [8.106, 4.266, 13.549], [4.287, 3.736, 15.267], [6.81, 5.009, 19.553], [2.072, 4.188, 13.384]]}, "run_times": ["melt and quench of 2 cells with the learned potential PET-MAD, 64 runs (165 atoms): 3,891 to 7,274 s each on 4 vCPUs (AMD EPYC).", "r²SCAN relaxation, 127 runs (165 atoms): 132 to 909 s each on 16 vCPUs (AMD EPYC, Intel Xeon).", "HSE06 single point, 4 runs (165 atoms): 714 to 772 s each on 16 vCPUs (Intel Xeon)."]}